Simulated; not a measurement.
{"formula": "MgCoSb", "space_group": "R-3m", "property": "magnetocrystalline anisotropy and orbital moments", "method": {"name": "r²SCAN with spin–orbit coupling, in the projected form, by second variation, summed by tetrahedra", "program": "dft", "known_error": "On 20 ferromagnetic metals in our tests, given their measured structures and orders, it had the measured easy direction for 16 and the anisotropy constant within a factor of two for 10, but another order can reverse its sign. r²SCAN has no unique form for spins that can tilt. On 60 random magnets with small cells, in the DFT code but with smearing, older PAW data and coarser k-meshes, the spin–orbit part in its multicollinear form, which we trust less, differed from the projected form's by a median of 21%, and had the other sign for 6. In the projected form, second variation came within 10% of self-consistent runs for 56 of the 58 of those that had both."}, "notes": ["The anisotropy is for 0 K, and includes the dipolar energy. We haven't tested the orbital moments against measurements.", "An element's sites are numbered as they come in the structure.", "The remaining notes are on the crystal's structure and ground state.", "r²SCAN puts the magnetic metals Cr, Fe and Co too low in energy beside many of their compounds, so one that has been made can seem unstable, most of all where that element is among its competing phases.", "r²SCAN can give a metal moments that are too large, or that the real one lacks, and can choose the wrong order."], "caution": "The crystal's structure or ground state is in some doubt; see the notes after the results.", "structure": {"cell": {"a": 4.318, "c": 20.074}, "sites": [["Mg", "6c", 0, 0, 0.2382], ["Co", "6c", 0, 0, 0.3699], ["Sb", "3a", 0, 0, 0], ["Sb", "3b", 0, 0, 0.5]], "relaxed_in": "r²SCAN", "starting_structure": "a calculated one from the Alexandria database"}, "values": {"anisotropy_constant_MJ_per_m3": -1.69, "anisotropy_energy_meV_per_magnetic_atom": -0.57, "easy_plane_at_right_angles_to": "[−0.30 −0.59 1]", "direction_is_clear_of_the_k_point_error": true, "orbital_moments_μB": {"spins along [−0.30 −0.59 1]": {"Co": 0.059, "Sb2": 0.015}, "spins along a": {"Co": 0.085, "Sb2": 0.004}}}, "ground_state": {"method": "r²SCAN", "program": "dft", "energy_above_hull_meV_per_atom": 165, "magnetic_order": "antiferromagnetic"}, "notes_on_the_results": {"notes": ["In the calculated order, spins are opposed in 1/3 of the Co–Co pairs at 2.89 Å. The real crystal's pattern can be another.", "Spin–orbit coupling is added to the collinear state by second variation. In r²SCAN the spin moments within atomic spheres are Co ±1.15, Sb2 ±0.06 μB.", "The spins lie in the plane at right angles to [−0.30 −0.59 1]. Along [−0.30 −0.59 1] they cost 0.57 meV per magnetic atom more, so K = −1.69 MJ/m³, to within about 0.03 from the k-points and how they are summed. Within the plane, a is easier than [0.50 1 0.02] by 0.08 meV per magnetic atom. The order has less symmetry than the crystal, and this is for the domain whose spins are reversed by the shortest step along [110] and kept by that along a.", "In meV per magnetic atom, the energy along a less that along [−0.30 −0.59 1] is made of −0.57 from spin–orbit coupling in second variation with smearing, +0.00 from removing the smearing and +0.00 from the dipolar fields between the atoms (without a sample's shape). Half the change in each element's spin–orbit energy is Mg +0.00, Co −0.33, Sb −0.22. That splits what two elements cause together equally between them, and would add up to the first part if second order were exact.", "Orbital moments are means over a site's atoms, projected on orthogonalised (Löwdin) atomic orbitals, in second variation, and positive where parallel to the atom's spin.", "The dipolar part is summed over the spin density of the run without spin–orbit coupling. It leaves out each atom's field on itself, taking an atom to be all the points that lie nearest to it.", "In its projected form, r²SCAN sees the spin density only along the direction that is being tested, so a tilt of the spins away from that direction has no exchange field.", "The finest k-mesh has 1,800 points. The directions' energies are summed on it by tetrahedra, which have no smearing but converge more slowly with the k-mesh. The density, the spin and orbital moments and the elements' shares have a Gaussian smearing of 0.1 eV. The PAW data and the cutoff, of 561 eV, are the defaults of the DFT code.", "The remaining notes are on the crystal's structure and ground state.", "Another structure of this formula, one from Alexandria in space group P4/nmm, lies 68 meV per atom below the crystal.", "In its magnetic order, a distortion strains the crystal by up to 0.3% and shifts atoms by up to 0.02 Å, which is averaged out in the structure that is given."]}, "run_times": {"this_property": ["r²SCAN single point (12 atoms, 225 k-points, spin-polarised): 33 s on 8 vCPUs (Intel Xeon).", "NumPy and SciPy, dipolar sum over the spin density: 5 s on 8 vCPUs (Intel Xeon).", "r²SCAN single point with force-theorem magnetic anisotropy, continued from the converged state (12 atoms, 225 k-points, 1,800-point k-mesh for the non-self-consistent bands, spin-polarised): 6.4 min on 8 vCPUs (Intel Xeon).", "Together these used 56 vCPU-minutes."]}}